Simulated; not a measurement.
{"formula": "ScPt3", "space_group": "P6_3/mmc", "property": "Bader charges", "method": {"name": "r²SCAN, with Bader's analysis of the density", "program": "our DFT code", "known_error": "In our tests on over 100 crystals, our DFT code's and VASP's mean charges of an element differed by 0.01 e in the median, and by about 0.3 e at most, in perchlorates, where our DFT code's match a calculation with all the electrons."}, "notes": ["A Bader charge is not an oxidation state: in a salt it's usually smaller, and in an alloy it also counts how the atoms share the space.", "Our own script averages the atoms' charges, and gives any maximum of the density on a bond between two like atoms of a non-metal or metalloid to those atoms.", "Electrons between the atoms, as in an electride, count as an atom's unless the density has a maximum there.", "The values leave out spin–orbit coupling."], "values": {"mean_charges_e": {"Sc": 1.72, "Pt": -0.57}, "mean_basin_volumes_Å3": {"Sc": 9.2, "Pt": 18.0}}, "structure": {"cell": {"a": 5.618, "c": 9.253}, "sites": [["Sc", "2a", 0, 0, 0], ["Sc", "2c", "1/3", "2/3", 0.25], ["Pt", "6g", 0.5, 0, 0], ["Pt", "6h", 0.8291, 0.6582, 0.25]], "relaxed_in": "r²SCAN", "starting_structure": "a calculated one from the Alexandria database"}, "ground_state": {"method": "r²SCAN", "program": "our DFT code", "energy_above_hull_meV_per_atom": 35, "magnetic_order": "none"}, "notes_on_the_results": {"notes": ["The remaining notes are on the crystal's structure and ground state.", "The crystal lies 35 meV per atom above another structure of this formula, a measured one (COD 1523300) in space group Pm-3m."]}, "run_times": {"this_property": ["Our DFT code, r²SCAN single point with Bader charges (16 atoms, 486 k-points): 55 s on 4 vCPUs (Intel Xeon)."]}}